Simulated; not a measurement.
{"formula": "Nb2CS", "space_group": "P6_3/mmc", "property": "dilute substitutional solute", "of": {"solute": "Ti", "on_the_site_of": "Nb"}, "method": {"name": "r²SCAN supercell, relaxed in a fixed cell and corrected for its strain", "program": "dft", "known_error": "In pure non-magnetic metals, plain r²SCAN missed 22 measured heats of solution by 0.13 eV on average and up to 0.5, 32 changes of volume by 0.6 Å³ and up to 3.8, with transition metals' the worst, and 18 bindings with a vacancy by 0.07 eV and up to 0.2, and all three heats at saturation were 0.3 to 0.7 eV too high; no compound was checked."}, "notes": ["One atom of Ti took the place of one of Nb in a supercell of 72 atoms that repeats every 10.0 Å, and the atoms were relaxed in the fixed cell."], "values": {"replaces": "Nb", "heat_of_solution_from_its_element_eV": -1.45, "chemical_potential_of_the_replaced_atom_for_that_heat_from_its_element_eV": -0.28, "heat_of_solution_at_saturation_eV": -0.06, "change_of_volume_Å3_per_solute_atom": -2.0, "strongest_binding_with_a_neighbouring_vacancy_that_is_not_rare_at_that_chemical_potential_eV": -0.41, "that_vacancy_is_of": "C"}, "structure": {"cell": {"a": 3.325, "c": 11.542}, "sites": [["Nb", "4f", "1/3", "2/3", 0.5941], ["C", "2a", 0, 0, 0], ["S", "2c", "1/3", "2/3", 0.25]], "relaxed_in": "r²SCAN", "starting_structure": "a calculated one from the Materials Project"}, "ground_state": {"method": "r²SCAN", "program": "dft", "energy_above_hull_meV_per_atom": 18, "magnetic_order": "none"}, "notes_on_the_results": {"notes": ["Its heat of solution on Nb is −1.45 eV, counted from ω-Ti (space group P6/mmm, lower in r²SCAN than its usual form), so dissolving it gives off heat. That is for the growth of the host that favours the solute most, with a chemical potential, counted from the element at 0 K, of −0.28 eV for Nb, in equilibrium with solid Nb₂C from the Materials Project and solid Nb₆C₅ (structure by analogy). At saturation the heat on Nb is −0.06 eV, with chemical potentials, counted from the elements at 0 K, of −1.39 eV for Ti and −0.28 eV for Nb, in equilibrium with solid Nb₂C from the Materials Project, solid Nb₃S₄ from the Materials Project, solid Nb₆C₅ (structure by analogy) and solid TiNb₃S₆ from the Materials Project. That heat depends on how stable solid Nb₆C₅ really is, for which only a predicted structure was used. With little or no cost even then, it may dissolve far beyond the dilute limit, or form a compound that isn't listed. The other elements' sites weren't calculated, and may be cheaper.", "Relaxing moves the nearest atoms: 3 C by 0.07 Å inwards; 3 S by 0.02 Å inwards. The Ti ends 0.04 Å off the site, and as nearest neighbours has 3 C at 2.15 Å and 3 S at 2.59 Å. By the cell's stress and the host's bulk modulus, each atom of Ti would shrink the crystal by 2.0 Å³, or 14% of a mean atom's volume. The Ti has next to no moment.", "Its binding energy with a vacancy of C at 2.21 Å is −0.41 eV, so they repel. There the Ti, which is on Nb, hardly moves towards the empty site or away. With other neighbours it is −0.15 eV for S at 2.63 Å, −0.16 eV for Nb at 3.33 Å and −0.19 eV for Nb at 2.90 Å. Each is counted from the solute and the vacancy in cells of their own, with every cell corrected for its strain. A lone vacancy takes −0.25 eV on C, 0.64 eV on S and 1.05 eV on Nb, in the growth for which the heat of solution is given. A kind that takes over 0.3 eV more than the cheapest is rare, and its binding doesn't count.", "No site between the atoms was calculated. Each cell was relaxed again after the Ti, or a lone vacancy's neighbour, had been pushed 0.3 Å off its place, so that no symmetry could hold it. That gained no more than 0.02 eV. A lower form may still have been missed. Zero-point motion and the entropy of vibrations are left out."]}, "run_times": {"this_property": ["Choice of a supercell: 4 s on 16 vCPUs (AMD EPYC).", "r²SCAN single point, 3 runs (8 atoms, 1,620 k-points): 19 s each on 4 vCPUs, summing to 57 s.", "r²SCAN single point, 20 runs: from 30 s (71 atoms, 3×3×3 k-mesh, spin-polarised) to 6.1 min (71 atoms, 180 k-points) on 16 vCPUs, summing to 33 min.", "r²SCAN relaxation in a fixed cell, 24 runs (3×3×3 k-mesh): from 13 s (72 atoms, 4 steps) to 2.6 min (71 atoms, 6 steps) on 16 vCPUs, summing to 30 min.", "Together these used 17 vCPU-hours.", "Its runs, timed or not, include those on the perfect crystal, but not any shared ones behind its elements' energies and its competing phases."]}}